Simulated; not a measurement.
{"formula": "K3Na(SO3)2", "space_group": "P-3m1", "property": "band gap", "method": {"name": "HSE06, without phonons or spin–orbit coupling, but for the values that name the coupling", "program": "dft"}, "structure": {"cell": {"a": 5.721, "c": 6.859}, "sites": [["K", "1a", 0, 0, 0], ["K", "2d", "1/3", "2/3", 0.3306], ["Na", "1b", 0, 0, 0.5], ["S", "2d", "1/3", "2/3", 0.8018], ["O", "6i", 0.1917, 0.8083, 0.7127]], "relaxed_in": "r²SCAN", "starting_structure": "a calculated one from the Alexandria database"}, "values": {"band_gap_eV": 6.19, "gap_type": "indirect", "valence_top_at": "Γ", "conduction_bottom_at": "K", "least_direct_gap_eV": 6.39, "least_direct_gap_at": "A", "band_gap_with_spin_orbit_eV": 6.19}, "ground_state": {"method": "r²SCAN", "program": "dft", "energy_above_hull_meV_per_atom": 81, "band_gap_eV": 5.18, "magnetic_order": "none"}, "notes_on_the_results": {"notes": ["Spin–orbit coupling doesn't change the gap in r²SCAN on this structure, and so is taken not to change HSE06's."], "on_the_method": {"known_error": "In our tests on 19 crystals other than halides to which it gave over 6 eV, HSE06 missed the measured gap, mostly an edge of absorption, by 0.65 eV on average, and was usually too narrow."}}, "run_times": {"this_property": ["HSE06 single point with band energies (12 atoms, 36 k-points, bands at 4 k-points): 27 s on 16 vCPUs (Intel Xeon).", "r²SCAN+SOC single point with band energies (12 atoms, 4×4×4 k-mesh, with a search for the band edges over many further k-points): 6 s on 16 vCPUs (Intel Xeon).", "Together these used 8.8 vCPU-minutes.", "Of these, the runs added for a study of the band edges with spin–orbit coupling (methods run: r²SCAN+SOC) used 96 vCPU-seconds.", "A calculation may also rest on runs that weren't added for it."]}}